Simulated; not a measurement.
{"formula": "Rh4Zn3Al", "space_group": "P4/mmm", "property": "Bader charges", "method": {"name": "r²SCAN, with Bader's analysis of the density", "program": "our DFT code", "known_error": "In our tests on over 100 crystals, our DFT code's and VASP's mean charges of an element differed by 0.01 e in the median, and by about 0.3 e at most, in perchlorates, where our DFT code's match a calculation with all the electrons."}, "notes": ["Sites are numbered by element in the order of the structure's list, and are given only where an element's atoms differ by 0.05 e or more.", "A Bader charge is not an oxidation state: in a salt it's usually smaller, and in an alloy it also counts how the atoms share the space.", "Our own script averages the atoms' charges, and gives any maximum of the density on a bond between two like atoms of a non-metal or metalloid to those atoms.", "Electrons between the atoms, as in an electride, count as an atom's unless the density has a maximum there."], "structure": {"cell": {"a": 2.978, "c": 11.946}, "sites": [["Rh", "2g", 0, 0, 0.1257], ["Rh", "2g", 0, 0, 0.3781], ["Zn", "1c", 0.5, 0.5, 0], ["Zn", "2h", 0.5, 0.5, 0.2487], ["Al", "1d", 0.5, 0.5, 0.5]], "relaxed_in": "r²SCAN", "starting_structure": "a calculated one from the Alexandria database"}, "values": {"mean_charges_e": {"Rh": -0.87, "Zn": 0.46, "Al": 2.1}, "charges_of_unlike_sites_e": {"Rh1": -0.49, "Rh2": -1.25}, "mean_basin_volumes_Å3": {"Rh": 17.4, "Zn": 10.5, "Al": 4.9}}, "ground_state": {"method": "r²SCAN", "program": "our DFT code", "energy_above_hull_meV_per_atom": 1, "magnetic_order": "none"}, "run_times": {"this_property": ["Our DFT code, r²SCAN single point with Bader charges (8 atoms, 864 k-points): 22 s on 4 vCPUs (AMD EPYC)."]}}